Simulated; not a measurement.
{"formula": "Ta5Cr4Al", "space_group": "P4/mmm", "property": "relaxed structure and formation energy", "method": {"name": "r²SCAN", "program": "dft", "known_error": "On magnetic metals in our tests, it missed measured formation enthalpies by 0.08 eV per atom and volumes by 2% on average. Its competing phases and elements may have used any of our builds. Put on one zero, their energies agreed within 0.13 meV per atom in nine of ten, but about one magnetic run in fifty ended in another state."}, "notes": ["The values with spin–orbit coupling rest on a further run, with no atom moved and the spins started along c. All the others leave it out.", "The hull is built from a list of measured and predicted phases of these elements, in the same method. Most of those were relaxed by a learned potential and then loosely by DFT, which in a few left the potential's cell as it was.", "In our tests the cohesive energies of 22 transition metals missed by 0.4 eV per atom on average, and a compound carries its elements' errors in proportion.", "The states at the Fermi level are averaged over about 0.1 eV.", "A label such as Ta1 counts that element's sites, in the structure's order.", "The formation energy is relative to bcc Ta, antiferromagnetic bcc Cr and fcc Al.", "Our list of phases has no other structure of this formula, so none was compared.", "r²SCAN puts the magnetic metals Cr, Fe and Co too low in energy beside many of their compounds, so one that has been made can seem unstable, most of all where that element is among its competing phases. In our tests, the formation energies of CoSb, Co₂P, Zr₂Co, HfCo₂, FeGe, FeSi and Cr₃Si lay about 0.1 to 0.2 eV per atom above measured ones, but those of Pt's alloys with Cr or Fe (CrPt₃, FePt, FePt₃ and Fe₃Pt) lay about as far below.", "r²SCAN can give a metal moments that are too large, or that the real one lacks, and can choose the wrong order."], "caution": "Some of these results are doubtful; see the notes after them.", "values": {"formation_energy_eV_per_atom": 0.027, "energy_above_hull_meV_per_atom": 123, "cohesive_energy_eV_per_atom": 5.71, "band_gap_eV": 0.0, "states_at_fermi_level_per_eV_per_atom": 0.52, "unenhanced_sommerfeld_coefficient_mJ_per_K2_per_mol_of_atoms": 1.22, "density_g_per_cm3": 12.5, "volume_Å3_per_atom": 15.14, "magnetic_order": "antiferromagnetic", "kind_of_order_is_decided_in_this_method": false, "net_moment_μB_per_formula_unit": 0.0, "formation_energy_with_spin_orbit_eV_per_atom": 0.018, "band_gap_with_spin_orbit_eV": 0.0, "states_at_fermi_level_with_spin_orbit_per_eV_per_atom": 0.54, "dimensions_of_bonding": 3, "is_polar": false, "nearest_neighbours_Å": {"Ta–Cr": 2.61, "Ta–Al": 2.78}, "neighbours": {"Ta1": "8 Cr at 2.69 Å and 6 Ta (2 at 3.07 and 4 at 3.13 Å)", "Ta2": "8 Cr (4 at 2.70 and 4 at 2.72 Å) and 6 Ta (1 at 2.96, 1 at 3.07 and 4 at 3.13 Å)", "Ta3": "4 Cr at 2.61 Å, 4 Al at 2.78 Å and 6 Ta (1 at 2.96, 4 at 3.13 and 1 at 3.36 Å)", "Cr1": "8 Ta (4 at 2.69 and 4 at 2.70 Å) and 6 Cr (1 at 3.06, 1 at 3.12 and 4 at 3.13 Å)", "Cr2": "8 Ta (4 at 2.61 and 4 at 2.72 Å), 1 Al at 3.06 Å and 5 Cr (1 at 3.12 and 4 at 3.13 Å)", "Al": "8 Ta at 2.78 Å, 2 Cr at 3.06 Å and 4 Al at 3.13 Å"}, "lowest_mixture_of_other_formulas": [{"formula": "Ta7Al", "space_group": "F4_132", "share_of_atoms": 0.48, "formation_energy_eV_per_atom": -0.124, "structure_is_from": "our own calculations"}, {"formula": "Cr", "share_of_atoms": 0.4}, {"formula": "Ta2Al", "space_group": "P4_2/mnm", "share_of_atoms": 0.12, "formation_energy_eV_per_atom": -0.302, "structure_is_from": "the Materials Project"}], "energy_above_that_mixture_meV_per_atom": 123}, "structure": {"cell": {"a": 3.134, "c": 15.422}, "sites": [["Ta", "1a", 0, 0, 0], ["Ta", "2g", 0, 0, 0.199], ["Ta", "2g", 0, 0, 0.3912], ["Cr", "2h", 0.5, 0.5, 0.0993], ["Cr", "2h", 0.5, 0.5, 0.3018], ["Al", "1d", 0.5, 0.5, 0.5]], "relaxed_in": "r²SCAN", "before_relaxation": {"source": "a guess, made by putting other elements into a known structure and scaling its cell", "space_group": "P4/mmm", "cell": {"a": 3.139, "c": 15.074}, "sites": [["Ta", "1a", 0, 0, 0], ["Ta", "2g", 0, 0, 0.2022], ["Ta", "2g", 0, 0, 0.4001], ["Cr", "2h", 0.5, 0.5, 0.1021], ["Cr", "2h", 0.5, 0.5, 0.3073], ["Al", "1d", 0.5, 0.5, 0.5]]}}, "notes_on_the_results": {"notes": ["DFT reaches this structure both by itself and after a learned potential has taken the relaxation's first steps. No distortion of lower symmetry was looked for, except any that an order of spins or orbitals brings, so the crystal may be unstable against one.", "The magnetic order is undecided, since the lowest states are too close to rank with confidence."]}, "run_times": {"relaxation_and_ground_state": ["The learned potential PET-OMat, first guess at the structure, which DFT may not use (10 atoms): 9 s on 4 vCPUs (AMD EPYC).", "r²SCAN single point, 12 runs (10 atoms): from 13 s (256 k-points, light settings) to 46 s (576 k-points, spin-polarised) on 4 vCPUs (AMD EPYC), summing to 5.7 min.", "r²SCAN single point, 14 runs (spin-polarised): from 13 s (20 atoms, 128 k-points, light settings) to 34 s (40 atoms, 64 k-points, light settings) on 16 vCPUs (AMD EPYC), summing to 4.7 min.", "r²SCAN relaxation, 3 runs (10 atoms, spin-polarised): from 13 s (288 k-points, 5 steps) to 23 s (256 k-points, 7 steps) on 16 vCPUs (AMD EPYC), summing to 52 s.", "r²SCAN relaxation (10 atoms, 98 k-points, spin-polarised, 6 steps): 16 s on 4 vCPUs (AMD EPYC).", "r²SCAN single point, 10 runs (20 atoms, 128 k-points, spin-polarised, light settings): 25 to 58 s each on 16 vCPUs (AMD EPYC), summing to 5.8 min.", "r²SCAN single point (10 atoms, 256 k-points, spin-polarised, light settings): 45 s on 4 vCPUs (AMD EPYC).", "r²SCAN single point with band energies (20 atoms, 288 k-points, bands at 120 k-points, spin-polarised): 47 s on 16 vCPUs (AMD EPYC).", "r²SCAN single point with density of states (20 atoms, 81 k-points, 648-point k-mesh for the density of states, spin-polarised): 20 s on 16 vCPUs (AMD EPYC).", "r²SCAN+SOC single point with density of states (20 atoms, 81 k-points, 648-point k-mesh for the density of states): 1.9 min on 16 vCPUs (AMD EPYC).", "Together these used 4.3 vCPU-hours."]}}